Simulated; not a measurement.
{"formula": "Rb2PtC2", "space_group": "P-3m1", "property": "Seebeck coefficient against doping and temperature", "of": {"carriers": "holes"}, "method": {"name": "Boltzmann equation at a constant relaxation time, on r²SCAN's bands with spin–orbit coupling", "program": "The DFT code and BoltzTraP2 26.3.1", "known_error": "In our tests on 18 doped crystals with gaps under 1 eV in r²SCAN, it missed 76 measured coefficients by 24 μV/K in the median, and nine in ten by under 100."}, "notes": ["BoltzTraP2 interpolated the bands from 459 k-points that symmetry leaves distinct, and misses further points near the edges by about 1 meV.", "Each mass is that of one parabolic band with as many holes and the same conductivity or Seebeck coefficient. Those are of the holes alone, and count the undoped crystal's own among them.", "While one sign of carrier conducts, the coefficient depends on how the relaxation time changes with energy, and not on its length. The second set of values has scattering in proportion to the density of states, which in doped crystals missed measurements by more, nearly always falling short, and sometimes had the wrong sign.", "The highest power factor is sought among the dopings of 10¹⁷ to 10²¹ per cm³ that give the coefficient the carriers' own sign, and leave the Fermi level within 0.5 eV of the gap.", "Doping only moves the Fermi level in the static crystal's bands, which is crude at 10²¹ per cm³. Phonon drag and polarons are left out, and whether the crystal can be so doped or so heated isn't calculated.", "The remaining notes are on the crystal's structure and ground state.", "In an intermetallic compound, boride, carbide or silicide of a transition metal, the gap in r²SCAN can be too wide as well as too narrow.", "With spin–orbit coupling a gap in r²SCAN is usually too narrow, so it needn't be nearer the real one than the gap without."], "caution": "Some of these results are doubtful; see the notes after them.", "values": {"net_doping_per_cm3": [1e+18, 1e+19, 1e+20, 1e+21], "seebeck_coefficient_microvolt_per_K": {"300 K": [687, 489, 289, 76], "600 K": [717, 520, 321, 110], "900 K": [276, 525, 340, 134]}, "seebeck_coefficient_with_scattering_by_density_of_states_microvolt_per_K": {"300 K": [724, 525, 325, 108], "600 K": [744, 554, 354, 139], "900 K": [-51, 522, 365, 151]}, "seebeck_coefficient_by_axis_microvolt_per_K": {"a": {"300 K": [624, 425, 223, -15], "600 K": [456, 446, 246, 21], "900 K": [-653, -348, 243, 48]}, "c": {"300 K": [688, 489, 289, 76], "600 K": [717, 520, 321, 110], "900 K": [335, 528, 341, 134]}}, "conductivity_over_relaxation_time_1e18_per_ohm_m_s": {"300 K": [0.062, 0.62, 6.2, 59], "600 K": [0.059, 0.59, 5.9, 56], "900 K": [0.13, 0.58, 5.6, 54]}, "conductivity_over_relaxation_time_by_axis_1e18_per_ohm_m_s": {"a": {"300 K": [0.00028, 0.0028, 0.026, 0.11], "600 K": [0.00017, 0.0015, 0.015, 0.075], "900 K": [0.012, 0.0028, 0.01, 0.058]}, "c": {"300 K": [0.19, 1.9, 19, 180], "600 K": [0.18, 1.8, 18, 170], "900 K": [0.36, 1.7, 17, 160]}}, "undoped_seebeck_coefficient_microvolt_per_K": {"600 K": -59, "900 K": -20}, "undoped_seebeck_coefficient_with_scattering_by_density_of_states_microvolt_per_K": {"600 K": -570, "900 K": -300}, "undoped_seebeck_coefficient_by_axis_microvolt_per_K": {"a": {"600 K": -877, "900 K": -621}, "c": {"600 K": 53, "900 K": 53}}, "undoped_conductivity_over_relaxation_time_1e18_per_ohm_m_s": {"600 K": 0.0037, "900 K": 0.12}, "undoped_conductivity_over_relaxation_time_by_axis_1e18_per_ohm_m_s": {"a": {"600 K": 0.00067, "900 K": 0.019}, "c": {"600 K": 0.0097, "900 K": 0.31}}, "undoped_carriers_of_each_sign_per_cm3": {"600 K": 2.7e+16, "900 K": 9.4e+17}, "fermi_level_below_the_valence_band_top_eV": {"300 K": [-0.16, -0.1, -0.04, 0.06], "600 K": [-0.35, -0.23, -0.11, 0.05], "900 K": [-0.51, -0.37, -0.19, 0.04]}, "conductivity_mass_in_electron_masses": {"300 K": [0.45, 0.45, 0.45, 0.47], "600 K": [0.48, 0.48, 0.48, 0.5], "900 K": [0.5, 0.5, 0.5, 0.53]}, "seebeck_mass_in_electron_masses": {"300 K": [4.5, 4.5, 4.3, 2.6], "600 K": [2.9, 2.9, 2.8, 2.0], "900 K": [2.2, 2.2, 2.2, 1.7]}, "highest_power_factor_over_relaxation_time_1e10_W_per_m_K2_s": {"300 K": 67, "600 K": 90, "900 K": 110}, "doping_at_that_power_factor_per_cm3": {"300 K": 3e+20, "600 K": 4e+20, "900 K": 6e+20}, "seebeck_coefficient_at_that_power_factor_microvolt_per_K": {"300 K": 186, "600 K": 190, "900 K": 187}, "gap_of_these_bands_eV": 0.95}, "structure": {"cell": {"a": 5.397, "c": 5.207}, "sites": [["Rb", "2d", "1/3", "2/3", 0.281], ["Pt", "1a", 0, 0, 0], ["C", "2c", 0, 0, 0.3784]], "relaxed_in": "r²SCAN", "starting_structure": "a measured one from the Crystallography Open Database"}, "ground_state": {"method": "r²SCAN", "program": "dft", "energy_above_hull_meV_per_atom": 0, "magnetic_order": "none"}, "notes_on_the_results": {"notes": ["The undoped crystal's own electrons and holes change the coefficient by 10 μV/K or more up to 10¹⁹ per cm³ at 900 K, and the second set's often at heavier doping and lower temperature too. Those values hang on the gap, and on giving electrons and holes the same relaxation time. r²SCAN usually makes a gap too narrow. HSE06 gives these bands a gap of 1.49 eV.", "The bands have a gap of 0.95 eV, against a gap of 1.24 eV without spin–orbit coupling.", "Within 0.3 eV of their top, the valence bands have maxima at L (one valley). Valleys with a barrier of under 15 meV between them count as one.", "The undoped values hang on the gap, and the coefficient above all on the assumption that electrons and holes have the same relaxation time. At 600 K they hold only for a perfect crystal, since a real one's defects can outnumber so few carriers. At 300 K the gap is too wide for the sums to give them.", "The values without an axis are for grains of all orientations side by side. It can conduct under 5% as well in the plane of a and b as it does at best, so the coefficient there is of little use, and a few carriers of the other sign can set it."]}, "run_times": {"this_property": ["r²SCAN+SOC single point with band energies, 4 runs (5 atoms, 5×5×5 k-mesh): from 7 s (bands at 42 k-points) to 10 s (bands at 247 k-points) on 16 vCPUs (AMD EPYC), summing to 35 s.", "BoltzTraP2, band interpolation and Boltzmann transport (5 atoms, 4 bands, 459 irreducible k-points): 22 s on 4 vCPUs (Intel Xeon).", "BoltzTraP2, band interpolation and search for valleys (5 atoms, 4 bands, 459 irreducible k-points): 18 s on 4 vCPUs (Intel Xeon).", "Together these used 12 vCPU-minutes."]}}